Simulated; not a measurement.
{"formula": "La3CSb", "space_group": "P6_3/mmc", "property": "electric field gradients and quadrupole couplings", "method": {"name": "r²SCAN+rVV10", "program": "dft", "known_error": "In our tests on 74 crystals, none a known magnet or with a U, 83 quadrupole couplings lay typically 10% from the measured ones, but small ones can be far off, and in four salts with nearly degenerate d orbitals Fe's Mössbauer splittings were mostly 1.6 to 3 times too large."}, "notes": ["The gradients are for atoms at rest. Vzz is the tensor's principal value of largest size. A coupling is the size of eQVzz/h, for the isotope's tabulated quadrupole moment Q (Stone, IAEA, INDC(NDS)-0833, 2021).", "Spin–orbit coupling is left out, which can move the gradients at and beside Sb. In our tests it moved some heavy elements' by next to nothing, and Bi's in Bi₂Se₃ by over half.", "The gradients are those of the magnetic state, whose order, uneven filling of the orbitals or slight distortion can give a site a gradient or an asymmetry that the structure's symmetry forbids. Where it makes a site's atoms differ, the largest is given. An NQR line leaves out the hyperfine field of that order, which would split it."], "caution": "Some of these results are doubtful; see the notes after them.", "values": {"sites": {"La": {"Vzz_1e21_V_per_m2": 10.3, "asymmetry": 0.42, "isotope": "139La", "quadrupole_coupling_size_MHz": 51.2, "highest_NQR_line_MHz": 10.8}, "C": {"Vzz_1e21_V_per_m2": -0.11, "asymmetry": 0.0}, "Sb": {"Vzz_1e21_V_per_m2": 4.01, "asymmetry": 0.0, "Vzz_axis": "along c", "isotope": "121Sb", "quadrupole_coupling_size_MHz": 52.6, "highest_NQR_line_MHz": 15.8}}}, "structure": {"cell": {"a": 7.074, "c": 6.229}, "sites": [["La", "6h", 0.8349, 0.6698, 0.25], ["C", "2a", 0, 0, 0], ["Sb", "2c", "1/3", "2/3", 0.25]], "relaxed_in": "r²SCAN+rVV10", "starting_structure": "a calculated one from the Alexandria database"}, "ground_state": {"method": "r²SCAN+rVV10", "program": "dft", "energy_above_hull_meV_per_atom": 0, "magnetic_order": "ferromagnetic", "kind_of_order_is_decided_in_this_method": false}, "notes_on_the_results": {"notes": ["By Löwdin's projections, Sb's p orbital along the axis of Vzz holds 1.29 electrons, and the two across it 1.28 each on average. These counts move charge from anions to cations, so they compare only between sites with like neighbours, and to about 0.03 electron. In our tests an imbalance of under 0.2 electron followed the gradient poorly.", "At La and C, a coarser mesh of k-points may change the gradient by up to a quarter, or by 0.04 × 10²¹ V/m² where it is small.", "The remaining notes are on the crystal's structure and ground state.", "The magnetic order is undecided, since a rougher run with opposed spins, which are slight within the atomic spheres, ended near or below parallel spins and wasn't followed up. DFT often gives a metal weak moments that the real one lacks, so this one's may not be real."]}, "run_times": {"this_property": ["r²SCAN+rVV10 single point with electric field gradients, 2 runs (10 atoms, spin-polarised): 46 s (810 k-points) and 48 s (1,872 k-points) on 16 vCPUs (AMD EPYC).", "r²SCAN+rVV10 single point (10 atoms, 392 k-points, spin-polarised): 31 s on 16 vCPUs (AMD EPYC).", "Together these used 33 vCPU-minutes."]}}